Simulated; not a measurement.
{"formula": "La3SnO2", "space_group": "I4/mmm", "property": "surface energy and work function", "of": {"face": "(0 0 1)", "termination": "half a plane of La, with O at 0.65 Å beneath it as cut"}, "method": {"name": "r²SCAN on a slab", "program": "dft", "known_error": "In our r²SCAN tests, work functions were 0.2 eV too low on average and up to 0.7 (37 faces of 16 crystals), and five elements' mean surface energies within 21% of measurement; compounds' are untested."}, "notes": ["The surface stress is rough: in our test on one face of a metal, it went from 0.8 to 1.9 N/m with the mesh and the thickness.", "The cut leaves half of one plane on each side, and a face that ends in a whole plane can have very different values.", "The cut breaks 25.8 La–La (3.41 to 3.90 Å), 17.2 La–O (2.50 Å) and 17.2 La–Sn (3.90 Å) bonds per nm², for the two new faces together.", "The slab is bare and stoichiometric. A learned potential (PET-OMat) chose its cut and starting positions, from which r²SCAN relaxed it. A reconstruction may have been missed, and no other thickness was tried.", "The values leave out spin–orbit coupling."], "caution": "Some of these results are doubtful; see the notes after them.", "values": {"surface_energy_J_per_m2": 0.87, "work_function_eV": 2.51, "tensile_surface_stress_averaged_over_directions_N_per_m": 1.2, "outer_atoms_move_out_from_slab_middle_A": {"La": -0.36}}, "structure": {"cell": {"a": 4.827, "c": 12.23}, "sites": [["La", "2a", 0, 0, 0], ["La", "4d", 0, 0.5, 0.25], ["Sn", "2b", 0, 0, 0.5], ["O", "4e", 0, 0, 0.1968]], "relaxed_in": "r²SCAN", "starting_structure": "a calculated one from the Alexandria database", "slab": {"atoms": 36, "thickness_A": 18.3, "surface_cell": {"a": 6.83, "b": 6.83, "gamma": 90.0}}}, "ground_state": {"method": "r²SCAN", "program": "dft", "energy_above_hull_meV_per_atom": 16, "magnetic_order": "none"}, "notes_on_the_results": {"notes": ["Relaxing moves La atoms by up to 1.7 Å, so the values are of a face that has rearranged, and may no longer end as it was cut.", "Another cut of this face gives 0.79 J/m², as the mean of its two sides."]}, "run_times": {"this_property": ["The learned potential PET-OMat, first guess at the structure, which DFT may not use (6 atoms): 8 s on 4 vCPUs (AMD EPYC).", "The learned potential PET-OMat, screening and relaxations of candidate slabs, 3 runs (at most 112 atoms): from 52 s (1 face) to 5.3 min (12 faces) on 16 vCPUs (AMD EPYC), summing to 7.8 min.", "r²SCAN relaxation in a fixed cell, 4 runs (cell with vacuum, 6 steps): from 30 s (18 atoms, 64 k-points) to 93 s (36 atoms, 24 k-points) on 16 vCPUs (AMD EPYC), summing to 4.7 min.", "r²SCAN single point, 7 runs: from 23 s (12 atoms, 704 k-points) to 70 s (36 atoms, 48 k-points, cell with vacuum) on 16 vCPUs (AMD EPYC), summing to 5.0 min.", "r²SCAN single point (6 atoms, 1,584 k-points): 53 s on 4 vCPUs (AMD EPYC).", "Together these used 4.7 vCPU-hours.", "These runs were for 4 cuts of its faces together."]}}